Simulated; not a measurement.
{"material": "amorphous In₈₃W₁₇ oxide", "nominal_atomic_percent": {"In": 30.13, "O": 63.7, "W": 6.17}, "how_its_cells_were_made": "The learned potential PET-MAD-S 1.6 cooled 6 melts of about 100 atoms (starting temperature 3000 to 3600 K) at 65 to 80 K/ps, with its pressure corrected to DFT's, to 45% of their starting temperature, and then to 300 K in a few ps. VASP, in r²SCAN+rVV10 without spin, then relaxed each glass's atoms and volume at 0 K. Springs kept the hot anions from pairing. So fast a quench leaves more disorder than a real glass has, and the composition may really crystallise or unmix.", "cell": "Number 2 of 6. One cell's values scatter about the glass's.", "atoms_in_the_cell": {"In": 30, "O": 63, "W": 6}, "structure": {"method": "A learned potential's quench, last relaxed in r²SCAN+rVV10 by our DFT code.", "cubic_cell_side_angstrom": 10.883, "positions_angstrom": {"In": [[2.7, 8.77, 7.6], [0.12, 0.12, 8.51], [8.63, 1.85, 1.27], [2.86, 2.68, 8.4], [5.27, 10.72, 8.86], [5.13, 3.66, 5.51], [7.98, 10.11, 10.49], [9.39, 4.88, 10.32], [0.95, 2.82, 0.03], [5.12, 5.64, 8.33], [2.12, 5.76, 6.55], [0.22, 10.58, 1.02], [10.82, 7.77, 8.89], [4.21, 0.7, 5.53], [9.1, 7.22, 1.65], [3.99, 8.48, 4.73], [3.72, 5.65, 2.49], [8.7, 9.87, 3.09], [2.67, 8.68, 10.7], [9.93, 7.28, 5.09], [5.95, 0.74, 2.85], [1.24, 7.78, 2.63], [2.31, 5.54, 10.12], [9.87, 4.6, 6.73], [6.64, 4.35, 2.3], [9.14, 1.65, 4.61], [9.75, 4.44, 2.94], [2.9, 0.44, 2.4], [6.92, 6.39, 5.18], [7.12, 9.58, 5.87]], "O": [[5.6, 6.52, 1.61], [10.04, 6.81, 10.64], [8.14, 3.0, 3.17], [3.14, 4.82, 8.2], [3.84, 2.36, 6.68], [7.42, 0.04, 1.55], [2.08, 9.49, 1.64], [5.47, 4.05, 9.76], [10.03, 3.41, 0.96], [8.31, 5.29, 1.49], [3.54, 7.24, 6.51], [4.55, 6.87, 9.95], [9.14, 2.68, 6.48], [0.61, 9.25, 7.32], [9.76, 0.76, 2.7], [7.08, 6.54, 9.93], [7.07, 0.9, 9.38], [5.99, 8.19, 4.81], [8.43, 7.89, 3.69], [4.53, 1.32, 1.35], [10.64, 6.31, 3.01], [9.81, 10.34, 5.13], [7.48, 8.35, 0.88], [9.59, 0.58, 10.65], [0.89, 0.8, 6.46], [1.19, 1.76, 9.12], [2.68, 1.96, 4.11], [8.73, 5.94, 8.16], [0.78, 8.35, 4.75], [2.98, 7.14, 3.61], [4.71, 9.01, 0.7], [5.49, 10.43, 6.81], [8.32, 7.96, 6.49], [10.29, 8.92, 1.96], [1.44, 1.32, 1.28], [6.64, 2.2, 7.07], [3.17, 4.56, 5.0], [9.04, 0.43, 7.71], [2.83, 9.92, 5.82], [8.9, 8.78, 8.95], [6.11, 5.03, 6.66], [0.98, 4.07, 6.02], [8.63, 3.29, 9.1], [0.53, 4.51, 9.68], [10.85, 2.98, 4.03], [4.37, 10.41, 3.66], [0.11, 6.45, 6.93], [8.87, 5.41, 5.01], [0.65, 9.57, 10.04], [6.67, 2.73, 0.79], [5.39, 2.04, 4.34], [3.43, 9.86, 9.13], [4.62, 4.03, 1.61], [1.97, 7.35, 9.08], [6.45, 9.03, 9.52], [6.13, 7.46, 7.57], [3.0, 3.53, 10.64], [4.39, 1.65, 9.61], [1.88, 4.33, 2.74], [7.44, 0.15, 4.4], [2.42, 6.72, 0.97], [5.7, 5.14, 3.95], [1.29, 10.8, 3.82]], "W": [[4.89, 2.85, 0.09], [1.77, 3.46, 4.3], [5.8, 7.68, 0.26], [0.74, 10.24, 5.39], [7.7, 7.45, 8.42], [8.03, 1.91, 8.07]]}}, "density": {"method": "The volume that VASP's r²SCAN+rVV10 gave after the learned potential's quench.", "known_error": "It was 4% from the measured density (root mean square) in 45 oxide glasses and dense films.", "g_per_cm3": 7.16}, "thermal_conductivity": {"method": "Calculated by the harmonic theory of Allen and Feldman, in r²SCAN+rVV10 without spin, by our plane-wave PAW DFT code. That relaxed the cell's atoms again at its volume, to 0.003 eV/Å, and found its force constants by perturbation theory, at 500 eV and Γ. They were interpolated to 4×4×4 wavevectors, with the long-ranged forces of the Born charges. A mode's diffusivity sums its couplings to the others by the heat flux, and we gave that sum's delta function a Gaussian's standard deviation of 1 meV, which is four spacings of the lower half of the modes. The modes have Bose–Einstein statistics, and the structure is frozen at every temperature. Anharmonicity, the long free paths of sound waves, any electrons' heat and a film's interfaces are left out.", "known_error": "It usually reads low, and it failed its check on films. For about 55 bulk oxide glasses at room temperature, it gave a median 0.8 of the measured value, and 0.65 to 1.1 for eight in ten. About a quarter of those were measured as diffusivities, which we multiplied by our own heat capacities. For 19 oxide and nitride films the median was 0.8 too, but that range was 0.5 to 1.6, and it predicted the changes between one laboratory's films no better than assuming none. In–Zn and In–Ga–Zn oxides read 0.45 to 0.75, and no oxide of Hf or Zr could be checked. Other temperatures are nearly unchecked, and the cold values can be much lower still, as Si₃N₄'s was at 100 K.", "at_300_k_w_per_m_k": 0.768, "along_x_y_and_z_at_300_k_w_per_m_k": [0.775, 0.817, 0.712], "by_temperature_w_per_m_k": {"100 K": 0.43, "150 K": 0.566, "200 K": 0.66, "250 K": 0.724, "300 K": 0.768, "400 K": 0.821, "500 K": 0.85, "600 K": 0.867}}, "dielectric_response": {"method": "Perturbation theory in r²SCAN+rVV10 by our DFT code, on a shifted 2×2×2 mesh, with the ions' part from the harmonic modes at Γ. One soft mode can dominate that part in a cell.", "known_error": "These weren't themselves checked against measurements. In 356 oxide cells both constants were a median 2% above those of a method in VASP, whose static constant erred by about 25% against measured oxides. That one was 1.6 to 1.8 times too high for five of nine films with much La or Zr, and only 0.4 to 0.6 of the four highest measured constants, those of Nb₂O₅, SrTa₂O₆, LaLuO₃ and a bismuth borate.", "electronic_dielectric_constant": 4.5, "static_dielectric_constant": 17.5, "mean_born_charges_e": {"In": 3.41, "O": -2.18, "W": 5.87}}, "run_times": ["r²SCAN+rVV10 relaxation, perturbation theory with a field and Allen–Feldman sums in our DFT code (99 atoms): 584 s on 16 vCPUs (AMD EPYC)."]}